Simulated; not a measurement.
{"series": "The residual resistivity of Al (fcc) with defects, about 3 for each 100 of all the crystal's sites", "what_changes": "the defect", "about": "These values are gathered from the members' own records, and the series may have further members that aren't given here. A pair of members is compared in the methods that have both. The methods disagree on it if two put it in opposite orders, each by more than any stated margin, and it's otherwise too close to tell if one is within that margin. Signs are counted likewise. A percentage is null where the mean size is within the margin. Agreement between methods doesn't show that they're right.", "quantities": [{"quantity": "the residual resistivity, in µΩ·cm", "methods_and_checks": [{"for": ["Ag on sites of Al", "Ar on sites of Al", "As on sites of Al", "Br on sites of Al", "Co on sites of Al", "F on sites of Al", "Hf on sites of Al", "I on sites of Al", "Ir on sites of Al", "Mo on sites of Al", "Nb on sites of Al", "Ni on sites of Al", "P on sites of Al", "Pd on sites of Al", "Pt on sites of Al", "Re on sites of Al", "Rh on sites of Al", "Ru on sites of Al", "S on sites of Al", "Sb on sites of Al", "Si on sites of Al", "Ta on sites of Al", "Ti on sites of Al", "W on sites of Al", "Zr on sites of Al"], "about": "The Kubo–Greenwood formula on plane-wave DFT in VASP, with our own extrapolation from an added scattering rate η to none, in three random supercells of about 200 sites, with their atoms at rest after relaxations by a learned potential and then PBEsol. The cells' scatter leaves a value unsure by several per cent or more, in all the methods alike, so close members' order is unsure. We didn't calculate whether a crystal would hold so much disorder. We compared about 680 of our results with about 3 defects for each 100 sites, in PBEsol, with the dilute limit by another method and program, which they needn't match exactly. In hosts with ample carriers, about 530 defects with no spin gave a median of 0.99 times that limit, with four fifths between 0.78 and 1.22 times, and all between 0.3 and 2.5. Another 70 weak scatterers, whose limit is under 5 µΩ·cm, gave 0.8 to 2.3 times, and 34 that were run with spin 0.2 to 1.9. In semimetals and other hosts with few carriers, 46 gave 0.1 to 3.3 times. That leaves out the cases that we call unresolved and ten whose guests lay in another place, and no larger amount was compared. The functionals share these errors, so their spread is no bound on them. This method narrowly passed its lab check on crystals. r²SCAN (or PBEsol, for three with moments) was off by a factor of 1.32 on average, where our limit for passing is 1.35, against the measured residual resistivities of 21 crystals with 2 to 26% of vacancies or solutes. It gave 0.6 to 1.3 times the measured value, but 3.5 times for one nitride whose perfect crystal is unstable. It put in the right order all ten pairs that differ only in amount, and whose measured values differ by over 20%. None had interstitials or exchanged atoms, and none was of NiAl, TiN, Ru, Mo, Rh or Ir."}, {"for": ["B between the sites", "H between the sites", "N between the sites", "O between the sites"], "about": "The Kubo–Greenwood formula on plane-wave DFT in VASP, with our own extrapolation from an added scattering rate η to none, in three random supercells of about 200 sites, with their atoms at rest after relaxations by a learned potential and then PBEsol. That potential alone chose the place between the sites. The cells' scatter leaves a value unsure by several per cent or more, in all the methods alike, so close members' order is unsure. We didn't calculate whether a crystal would hold so much disorder. We compared about 680 of our results with about 3 defects for each 100 sites, in PBEsol, with the dilute limit by another method and program, which they needn't match exactly. In hosts with ample carriers, about 530 defects with no spin gave a median of 0.99 times that limit, with four fifths between 0.78 and 1.22 times, and all between 0.3 and 2.5. Another 70 weak scatterers, whose limit is under 5 µΩ·cm, gave 0.8 to 2.3 times, and 34 that were run with spin 0.2 to 1.9. In semimetals and other hosts with few carriers, 46 gave 0.1 to 3.3 times. That leaves out the cases that we call unresolved and ten whose guests lay in another place, and no larger amount was compared. The functionals share these errors, so their spread is no bound on them. This method narrowly passed its lab check on crystals. r²SCAN (or PBEsol, for three with moments) was off by a factor of 1.32 on average, where our limit for passing is 1.35, against the measured residual resistivities of 21 crystals with 2 to 26% of vacancies or solutes. It gave 0.6 to 1.3 times the measured value, but 3.5 times for one nitride whose perfect crystal is unstable. It put in the right order all ten pairs that differ only in amount, and whose measured values differ by over 20%. None had interstitials or exchanged atoms, and none was of NiAl, TiN, Ru, Mo, Rh or Ir."}], "members": [{"member": "Ag on sites of Al", "r²SCAN": 2.9, "PBEsol": 2.8, "LDA": 2.7}, {"member": "Ar on sites of Al", "note": "In the relaxation up to 3 of a cell's atoms on sites moved by over 0.6 Å, so many of its defects may have changed their form, and the name says only how they began.", "r²SCAN": 11.0, "PBEsol": 9.7, "LDA": 9.3}, {"member": "As on sites of Al", "r²SCAN": 5.3, "PBEsol": 4.7, "LDA": 4.5}, {"member": "B between the sites", "r²SCAN": 8.0, "PBEsol": 7.0, "LDA": 6.9}, {"member": "Br on sites of Al", "note": "In the relaxation up to 6 of a cell's atoms on sites moved by over 0.6 Å, so many of its defects may have changed their form, and the name says only how they began.", "r²SCAN": 12.1, "PBEsol": 10.6, "LDA": 10.2}, {"member": "Co on sites of Al", "note": "Its moments began parallel, and its electrons' spins never flip. Unaligned moments or spin–orbit coupling could raise the value. r²SCAN tends to overestimate metals' moments.", "PBEsol": 9.3, "r²SCAN": 9.1, "LDA": 9.0}, {"member": "F on sites of Al", "note": "In the relaxation up to 6 of a cell's atoms on sites moved by over 0.6 Å, so many of its defects may have changed their form, and the name says only how they began.", "r²SCAN": 9.4, "PBEsol": 8.8, "LDA": 8.6}, {"member": "H between the sites", "r²SCAN": 2.6, "PBEsol": 2.3, "LDA": 2.2}, {"member": "Hf on sites of Al", "r²SCAN": 13.4, "PBEsol": 13.1, "LDA": 13.1}, {"member": "I on sites of Al", "note": "In the relaxation up to 16 of a cell's atoms on sites moved by over 0.6 Å, so many of its defects may have changed their form, and the name says only how they began. A cell changed its shape by 4%, which a film's surroundings might not allow.", "r²SCAN": 11.3, "PBEsol": 9.8, "LDA": 9.6}, {"member": "Ir on sites of Al", "r²SCAN": 12.0, "PBEsol": 11.5, "LDA": 11.2}, {"member": "Mo on sites of Al", "r²SCAN": 21.6, "PBEsol": 20.7, "LDA": 20.4}, {"member": "N between the sites", "r²SCAN": 10.9, "PBEsol": 10.1, "LDA": 9.9}, {"member": "Nb on sites of Al", "r²SCAN": 19.1, "PBEsol": 18.6, "LDA": 18.4}, {"member": "Ni on sites of Al", "r²SCAN": 4.6, "PBEsol": 4.4, "LDA": 4.3}, {"member": "O between the sites", "r²SCAN": 9.2, "PBEsol": 8.5, "LDA": 8.3}, {"member": "P on sites of Al", "r²SCAN": 6.7, "PBEsol": 5.9, "LDA": 5.7}, {"member": "Pd on sites of Al", "r²SCAN": 5.5, "PBEsol": 5.3, "LDA": 5.2}, {"member": "Pt on sites of Al", "r²SCAN": 7.3, "PBEsol": 6.9, "LDA": 6.6}, {"member": "Re on sites of Al", "r²SCAN": 20.3, "PBEsol": 19.4, "LDA": 19.0}, {"member": "Rh on sites of Al", "r²SCAN": 9.9, "PBEsol": 9.6, "LDA": 9.4}, {"member": "Ru on sites of Al", "r²SCAN": 14.9, "PBEsol": 14.4, "LDA": 14.1}, {"member": "S on sites of Al", "note": "In the relaxation up to 7 of a cell's atoms on sites moved by over 0.6 Å, so many of its defects may have changed their form, and the name says only how they began.", "r²SCAN": 12.3, "PBEsol": 11.0, "LDA": 10.7}, {"member": "Sb on sites of Al", "r²SCAN": 2.8, "PBEsol": 2.6, "LDA": 2.6}, {"member": "Si on sites of Al", "r²SCAN": 2.0, "PBEsol": 1.8, "LDA": 1.7}, {"member": "Ta on sites of Al", "r²SCAN": 17.6, "PBEsol": 17.0, "LDA": 16.9}, {"member": "Ti on sites of Al", "r²SCAN": 14.3, "PBEsol": 14.1, "LDA": 14.1}, {"member": "W on sites of Al", "r²SCAN": 20.8, "PBEsol": 20.0, "LDA": 19.7}, {"member": "Zr on sites of Al", "r²SCAN": 14.8, "PBEsol": 14.5, "LDA": 14.4}], "agreement": {"margin": 2.0, "all methods": {"on_each_member's_sign": {"agree": 28, "disagree": 0, "too_close_to_tell": 1}, "on_each_pair's_order": {"agree": 319, "disagree": 0, "too_close_to_tell": 87}}, "PBEsol against r²SCAN": {"on_each_member's_sign": {"agree": 28, "disagree": 0, "too_close_to_tell": 1}, "on_each_pair's_order": {"agree": 322, "disagree": 0, "too_close_to_tell": 84}, "mean_difference": -0.597, "mean_absolute_difference_as_percent_of_the_mean_size": 5.7, "mean_absolute_difference_in_changes_between_members_as_percent_of_their_mean_size": 7.4}, "LDA against r²SCAN": {"on_each_member's_sign": {"agree": 28, "disagree": 0, "too_close_to_tell": 1}, "on_each_pair's_order": {"agree": 319, "disagree": 0, "too_close_to_tell": 87}, "mean_difference": -0.793, "mean_absolute_difference_as_percent_of_the_mean_size": 7.4, "mean_absolute_difference_in_changes_between_members_as_percent_of_their_mean_size": 8.8}}}]}